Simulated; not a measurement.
{"formula": "LaRh3Ga2", "space_group": "P6/mmm", "property": "electron–phonon coupling and superconductivity", "method": {"name": "An attempt at harmonic phonons and their coupling to the electrons by linear response in r²SCAN, without spin–orbit coupling", "program": "dft", "known_error": "In our tests, several metals that have been made had an imaginary phonon in PBEsol, and of the 48 that didn't, three had one in r²SCAN."}, "structure": {"cell": {"a": 5.654, "c": 3.79}, "sites": [["La", "1a", 0, 0, 0], ["Rh", "3g", 0.5, 0, 0.5], ["Ga", "2c", "1/3", "2/3", 0]], "relaxed_in": "r²SCAN", "starting_structure": "a calculated one from the Materials Project"}, "values": {"electron_phonon_coupling_lambda": null, "superconducting_temperature_K": null}, "ground_state": {"method": "r²SCAN", "program": "dft", "energy_above_hull_meV_per_atom": 0, "magnetic_order": "none"}, "notes_on_the_results": {"notes": ["No value is given. Its phonons are real at the calculated wavevectors but come out imaginary between them, as they do in a crystal that is nearly unstable, or on a mesh that is too coarse. One such is 3.0i meV, which may be a real instability or the interpolation's fault. There were 3 runs, in which the phonons' mesh, the k-points and the Fermi surface's mesh stood for supercells of the following widths. At 11, 34 and 90 Å, some phonons came out imaginary between the calculated wavevectors. At 15, 30 and 121 Å, the same happened. At 17, 34 and 102 Å, the same happened. No larger mesh was tried, by our limits on a calculation's memory and time."]}, "run_times": {"this_property": ["r²SCAN single point, 2 runs (6 atoms): 6 s (96 k-points) and 13 s (1,053 k-points) on 4 vCPUs (Intel Xeon).", "r²SCAN relaxation (6 atoms, 490 k-points, 5 steps): 15 s on 4 vCPUs (Intel Xeon).", "r²SCAN relaxation (6 atoms, 1,053 k-points, 4 steps): 4 s on 16 vCPUs (AMD EPYC).", "r²SCAN DFPT electron–phonon coupling with its ground state, Boltzmann resistivity and Eliashberg equations, completed despite an imaginary phonon (6 atoms, 324 k-points, 12-point q-mesh, 6,144-point fine k- and q-mesh): 8.0 min on 16 vCPUs (AMD EPYC).", "r²SCAN DFPT electron–phonon coupling with its ground state, Boltzmann resistivity and Eliashberg equations, completed despite an imaginary phonon, 2 runs (6 atoms): 8.2 min (360 k-points, 45-point q-mesh, 9,720-point fine k- and q-mesh) and 13 min (288 k-points, 36-point q-mesh, 18,432-point fine k- and q-mesh) on 60 vCPUs (Intel Xeon).", "Together these used 23 vCPU-hours."]}}